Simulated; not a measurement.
{"formula": "CaCuSn2", "space_group": "Cmcm", "property": "relaxed structure and formation energy", "method": {"name": "r²SCAN", "program": "dft", "known_error": "On alloys and other crystals with few anions or none in our tests, it missed measured formation enthalpies by 0.05 eV per atom and volumes by 1.5% on average. Its competing phases and elements may have used any of our builds. Put on one zero, their energies agreed within 0.13 meV per atom in nine of ten, but about one magnetic run in fifty ended in another state."}, "notes": ["A learned potential took the relaxation's first steps, and DFT finished it. No distortion of lower symmetry was looked for, except any that an order of spins or orbitals brings, so the crystal may be unstable against one.", "The values with spin–orbit coupling rest on a further run, with no atom moved. All the others leave it out.", "The hull is built from a list of measured and predicted phases of these elements, in the same method. Most of those were relaxed by a learned potential and then loosely by DFT, which in a few left the potential's cell as it was.", "In our tests the cohesive energies of 22 transition metals missed by 0.4 eV per atom on average, and a compound carries its elements' errors in proportion.", "The states at the Fermi level are averaged over about 0.1 eV.", "The formation energy is relative to fcc Ca, fcc Cu and grey Sn.", "r²SCAN puts grey tin, the reference for Sn, about 0.1 eV per atom too far below white tin, the metal (against the real difference in Mehl et al., arXiv:2010.07168). So a metal's formation energy can be about 0.1 eV too high for each Sn atom, as our fit to measured intermetallics also finds, with a wide scatter. That changes its energy above the hull only where elemental Sn is a competing phase."], "structure": {"cell": {"a": 4.303, "b": 11.79, "c": 7.291}, "sites": [["Ca", "4c", 0, 0.0661, 0.25], ["Cu", "4c", 0, 0.7981, 0.25], ["Sn", "8f", 0, 0.3558, 0.045]], "relaxed_in": "r²SCAN", "before_relaxation": {"source": "a calculated one from the Alexandria database", "space_group": "Cmcm", "cell": {"a": 4.323, "b": 11.517, "c": 7.582}, "sites": [["Ca", "4c", 0, 0.067, 0.25], ["Cu", "4c", 0, 0.7908, 0.25], ["Sn", "8f", 0, 0.3585, 0.0471]]}}, "values": {"formation_energy_eV_per_atom": -0.339, "energy_above_hull_meV_per_atom": 78, "cohesive_energy_eV_per_atom": 3.46, "band_gap_eV": 0.0, "states_at_fermi_level_per_eV_per_atom": 0.32, "unenhanced_sommerfeld_coefficient_mJ_per_K2_per_mol_of_atoms": 0.75, "density_g_per_cm3": 6.12, "volume_Å3_per_atom": 23.12, "magnetic_order": "none", "formation_energy_with_spin_orbit_eV_per_atom": -0.338, "band_gap_with_spin_orbit_eV": 0.0, "states_at_fermi_level_with_spin_orbit_per_eV_per_atom": 0.32, "dimensions_of_bonding": 3, "is_polar": false, "nearest_neighbours_Å": {"Cu–Sn": 2.71, "Ca–Cu": 3.16}, "neighbours": {"Ca": "3 Cu (1 at 3.16 and 2 at 3.48 Å), 10 Sn (4 at 3.18, 4 at 3.61 and 2 at 3.73 Å) and 2 Ca at 3.97 Å", "Cu": "6 Sn (4 at 2.71 and 2 at 2.81 Å) and 3 Ca (1 at 3.16 and 2 at 3.48 Å)", "Sn": "3 Cu (2 at 2.71 and 1 at 2.81 Å), 4 Sn (1 at 2.99, 2 at 3.36 and 1 at 3.46 Å) and 5 Ca (2 at 3.18, 2 at 3.61 and 1 at 3.73 Å)"}, "lowest_mixture_of_other_formulas": [{"formula": "CaCu2Sn2", "space_group": "C2/m", "share_of_atoms": 0.625, "formation_energy_eV_per_atom": -0.338, "structure_is_from": "the Materials Project"}, {"formula": "CaSn2", "space_group": "R-3m", "share_of_atoms": 0.375, "formation_energy_eV_per_atom": -0.548, "structure_is_by_analogy": true}], "energy_above_that_mixture_meV_per_atom": 78}, "notes_on_the_results": {"notes": ["Another structure of this formula, one built by analogy with a form of SrCuSn₂, in space group Cmcm too but with its atoms arranged differently, lies 59 meV per atom below the crystal. That structure has a formation energy of −0.398 eV per atom and 24.0 Å³ per atom, and is listed with 8 atoms in its primitive cell. On its own mesh of k-points, that structure's gap is zero in r²SCAN.", "No moments survive from a start with parallel spins."]}, "run_times": {"relaxation_and_ground_state": ["The learned potential PET-MAD, first guess at the structure, which DFT may not use (8 atoms): 11 s on 4 vCPUs (Intel Xeon).", "r²SCAN single point, 4 runs (8 atoms): from 12 s (162 k-points, light settings) to 27 s (540 k-points) on 4 vCPUs (Intel Xeon), summing to 80 s.", "r²SCAN relaxation, 2 runs (8 atoms, 6 steps): 15 s (240 k-points) and 17 s (540 k-points) on 16 vCPUs (Intel Xeon).", "r²SCAN single point with band energies (8 atoms, 240 k-points, bands at 204 k-points): 13 s on 16 vCPUs (Intel Xeon).", "r²SCAN single point with density of states (8 atoms, 108 k-points, 864-point k-mesh for the density of states): 51 s on 4 vCPUs (Intel Xeon).", "r²SCAN+SOC single point with density of states (8 atoms, 108 k-points, 864-point k-mesh for the density of states): 33 s on 16 vCPUs (Intel Xeon).", "Together these used 30 vCPU-minutes."]}}